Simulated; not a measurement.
{"formula": "Ta3Si", "space_group": "P4_2/n", "property": "core-level shift in X-ray photoemission", "of": {"line": "Ta 4f", "reference": "tantalum, in space group 229"}, "method": {"name": "r²SCAN without spin–orbit coupling, with a core electron lifted to the Fermi level on one atom in a supercell of 64 atoms, and the valence electrons relaxed (ΔSCF). Our own script subtracts the reference crystal's result", "program": "VASP 6.6.1", "known_error": "In our tests on 43 lines of metals it missed the measured shifts by 0.3 eV on average, and Pd's and Pt's in intermetallics were about 0.6 too high."}, "notes": ["The sites of Ta are numbered as the structure lists them, and a value without a site is the mean over its atoms.", "A positive shift is a higher binding energy than the reference's. The initial-state part is from the level's depth in the ground state, and the screening part is positive where the hole is screened less well than in the reference. Satellites, vibrations and surfaces are left out.", "The level's depth is from the crystal's own cell, and the screening part from two runs of the supercell with the same settings, with the hole and without. There the hole's atom is a species of its own, and the others may have softer PAW files.", "The reference was calculated at its measured structure."], "caution": "The crystal's structure or ground state is in some doubt; see the notes after the results.", "structure": {"origin_choice": 2, "cell": {"a": 10.168, "c": 5.194}, "sites": [["Ta", "8g", 0.0364, 0.563, 0.2357], ["Ta", "8g", 0.104, 0.2312, 0.0244], ["Ta", "8g", 0.1495, 0.6641, 0.7188], ["Si", "8g", 0.045, 0.2194, 0.5308]], "relaxed_in": "r²SCAN", "starting_structure": "a calculated one from the Materials Project"}, "values": {"binding_energy_from_the_fermi_level_eV": 22.26, "binding_energy_shift_eV": 0.66, "initial_state_part_eV": 0.56, "screening_part_eV": 0.1, "binding_energy_from_the_fermi_level_by_site_eV": {"Ta1": 22.19, "Ta2": 22.37, "Ta3": 22.23}, "binding_energy_shift_by_site_eV": {"Ta1": 0.59, "Ta2": 0.77, "Ta3": 0.63}, "initial_state_part_by_site_eV": {"Ta1": 0.45, "Ta2": 0.69, "Ta3": 0.56}, "screening_part_by_site_eV": {"Ta1": 0.14, "Ta2": 0.08, "Ta3": 0.08}, "counted_from": "the Fermi level", "reference_counted_from": "the Fermi level"}, "ground_state": {"method": "r²SCAN", "program": "our DFT code", "energy_above_hull_meV_per_atom": 0, "magnetic_order": "none"}, "notes_on_the_results": {"notes": ["The remaining notes are on the crystal's structure and ground state.", "Learned potentials relaxed some other structures of this formula and put them higher, and DFT didn't calculate them, so one may still be lower."]}, "run_times": {"this_property": ["VASP, r²SCAN ground state with its core levels, 2 runs: 19 s (1 atom, 23×23×23 k-mesh) and 12 min (32 atoms, 160 k-points) on 16 vCPUs (AMD EPYC).", "VASP, r²SCAN ΔSCF core-level binding energy from a ground state and a core-hole run, 4 runs: from 5.0 min (27 atoms, 4×4×4 k-mesh) to 33 min (64 atoms, 3×3×3 k-mesh) on 16 vCPUs, summing to 96 min.", "Together these used 29 vCPU-hours.", "Its runs, timed or not, include those on its reference."]}}